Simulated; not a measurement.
{"what": "The passage of one K atom through monolayer GaS with no defect.", "series": ["Metals through monolayer GaS with no defect (the metal changes)", "K through openings in monolayer GaS (the opening changes)", "K through sheets with no defect (the sheet changes)"], "method": "Plane-wave PAW DFT in our DFT code, with a smooth cutoff about 360 eV, Gaussian smearing of 0.01 eV, a dipole correction and a search for lower electronic states at each minimum and top. Structures, and every value that names no other method, are from r²SCAN+rVV10 on Γ alone, at its own lattice constant. The values of HSE06+rVV10, rev-vdW-DF2, RPBE are single points at those structures, and not their own minima or saddles. HSE06's rVV10 has our DFT code's own fitted damping. RPBE has no dispersion. Each value under energies includes the change that r²SCAN+rVV10 gave on a Γ-centred 3×3 k-mesh. The periodic cell is neutral, with one guest, and the sheet free-standing, with no substrate, metal film or field. Energies are static, with no zero-point or thermal terms, and with collinear spin and no spin–orbit coupling.", "search": "The learned potential PET-MAD-S 1.6 proposed the structures: it dropped the atom on up to ten spots of each face (or of one, where they're alike) and put it at 16 random places in the sheet, all within 2.7 Å of the cell's middle, and relaxed 2 ways through, of which 1 had its minima relaxed in DFT. The minima and tops given here were then relaxed in r²SCAN+rVV10, with every atom free and the cell fixed, the tops by a climbing elastic band. The atom was also dropped on any of the usual sites that those lacked in r²SCAN+rVV10 itself. The path is the lowest over all those hops, which may be joined through copies by symmetry. Hops that looked far lower than the highest weren't climbed. No path was tried on which the atom stays behind in place of one of the sheet's, so a lower route may exist. The landings and the path were chosen on the coarser k-mesh. In choosing the deepest minimum, one more within 0.15 eV of the lowest was also compared on the finer one.", "lab_check": "The barriers are unchecked, as we found no measured one for a metal's passage through a known opening. Against related measurements, mostly on supported sheets or bulk crystals, r²SCAN+rVV10 missed two of our marks. Taking a top under the free atom's energy plus 0.3 eV as passable, it gave 4 of 5 reported outcomes (3 of them inferred with DFT's help), but not the only one that was blocked, Au at bilayer silica. For K on graphene it gave a binding 46% (0.46 eV) stronger, and a height just over 7% lower, than those on graphite, against marks of 25% and 7%. It met our marks on 6 bond lengths in graphene's holes (1.2% off on average; 4 are EXAFS fits of N-doped carbon powders) and on adatoms' sites and magnetism (5 of 6 right, but not Co's site).", "known_errors": "The search can miss a lower path or minimum. A second one, with other random starts and twice the effort, moved 5 of 58 random cases' barriers by over 0.1 eV: one down by 0.4 eV (53%), and four up by 8 to 14%. Another learned potential led DFT to a barrier over 0.1 eV lower in 2 of 27 (by 4 to 5%), and to such a deeper minimum in 1 of 28 (by 7% of its binding). Cells about twice as large moved 10 barriers by 0.05 eV on average (1.5% of their mean, but 45% of the smallest), and their binding energies by up to 7%, though the cases that depend most on the k-mesh weren't among them. In 4 cases VASP, on the same structures, differed by up to 0.02 eV in the barrier (at most 8%) and up to 0.13 eV in the binding energy (29% of that one).", "definitions": "A minimum counts if the guest has pulled none of the sheet's atoms from its place, or else only where no other was found. A landing is the lowest such one that an atom dropped from that side relaxed into, which can lie within the sheet, or at which the proposed paths stopped at over 2.8 Å from the middle on that side, if the way from there has the same top. A barrier is the path's top over that landing, so it leaves out the energy to get away again afterwards. The binding energy is the free atom's and the empty sheet's, less that of the deepest minimum that counts, which needn't lie on the path. A height is over the sheet's middle plane, as that lies about the atom. The solid metal is bcc K. An atom is out of its place if it has lost over half of its bonds or, except at a landing, if the guest has taken its site. Such exchanges weren't searched for, and can lie much deeper.", "empty_sheet": {"cell": "Ga32S32", "unstrained_lattice_constant_A": 3.577, "faces_are_alike": true, "widest_straight_channel_radius_to_the_nuclei_A": 2.06, "cell_moment_muB": {"r²SCAN+rVV10": 0.0, "HSE06+rVV10": 0.0, "rev-vdW-DF2": 0.0, "RPBE": 0.0}, "highest_filled_and_lowest_empty_level_from_the_upper_vacuum_eV": {"r²SCAN+rVV10": [-6.58, -3.68], "HSE06+rVV10": [-6.94, -3.62]}}, "free_atom_moment_muB": {"r²SCAN+rVV10": 1.0, "HSE06+rVV10": 1.0, "rev-vdW-DF2": 1.0, "RPBE": 1.0}, "energies": {"barrier_from_above_eV": {"r²SCAN+rVV10": 4.12, "HSE06+rVV10": 4.04, "rev-vdW-DF2": 3.94, "RPBE": 4.43}, "binding_energy_eV": {"r²SCAN+rVV10": 1.27, "HSE06+rVV10": 1.22, "rev-vdW-DF2": 1.15, "RPBE": 0.8}, "top_over_the_free_atom_eV": {"r²SCAN+rVV10": 2.84, "HSE06+rVV10": 2.82, "rev-vdW-DF2": 2.79, "RPBE": 3.63}, "deepest_minimum_over_the_solid_metal_eV": {"r²SCAN+rVV10": -0.35}, "top_over_the_solid_metal_eV": {"r²SCAN+rVV10": 3.76}}, "agreement": {"barrier_from_above": "The 4 functionals span 0.49 eV (12% of r²SCAN+rVV10's value), and agree on the sign.", "binding_energy": "The 4 functionals span 0.47 eV (37% of r²SCAN+rVV10's value), and agree on the sign.", "top_over_the_free_atom": "The 4 functionals span 0.84 eV (30% of r²SCAN+rVV10's value), and agree on the sign."}, "rates": {"about": "log₁₀ of the passages a second of an atom at the upper landing, by Arrhenius's law with an assumed, and not calculated, attempt frequency of 10¹³ per second. It leaves out getting away on the far side, and the atom's leaving by easier ways.", "at_100_C": {"r²SCAN+rVV10": -42.6, "HSE06+rVV10": -41.6, "rev-vdW-DF2": -40.2, "RPBE": -46.8, "spread_in_decades": 6.6}, "at_400_C": {"r²SCAN+rVV10": -17.8, "HSE06+rVV10": -17.2, "rev-vdW-DF2": -16.5, "RPBE": -20.2, "spread_in_decades": 3.7}}, "landing_from_above": {"height_A": 4.64, "nearest_neighbours_A": {"S": [3.12, 3.13, 3.13]}, "guest_hirshfeld_moment_muB": 0.01, "guest_bader_charge_e": 0.9, "largest_move_of_a_sheet_atom_A": 0.08, "cell_moment_muB": {"r²SCAN+rVV10": 1.0, "HSE06+rVV10": 1.0, "rev-vdW-DF2": 1.0, "RPBE": 1.0}, "about_the_moments": "On the finer k-mesh r²SCAN+rVV10 gives the cell 0.64 μB, so these moments, and the splitting of any levels, come partly from the coarser one.", "highest_filled_and_lowest_empty_level_from_the_upper_vacuum_eV": {"r²SCAN+rVV10": [-2.45, -2.35], "HSE06+rVV10": [-2.56, -2.3]}}, "top_of_the_path": {"height_A": -0.0, "nearest_neighbours_A": {"Ga": [2.71, 2.71, 2.71, 2.72, 2.72, 2.72], "S": [2.94, 2.94, 3.01, 3.01, 3.01, 3.01]}, "guest_hirshfeld_moment_muB": 0.01, "guest_bader_charge_e": 0.62, "largest_move_of_a_sheet_atom_A": 0.36, "cell_moment_muB": {"r²SCAN+rVV10": 1.0, "HSE06+rVV10": 1.0, "rev-vdW-DF2": 1.0, "RPBE": 1.0}, "about_the_moments": "On the finer k-mesh r²SCAN+rVV10 gives the cell 0.78 μB, so these moments, and the splitting of any levels, come partly from the coarser one.", "highest_filled_and_lowest_empty_level_from_the_upper_vacuum_eV": {"r²SCAN+rVV10": [-4.01, -3.84], "HSE06+rVV10": [-4.11, -3.78]}, "energy_of_bending_the_sheet_alone_eV": 1.74}, "path": {"about": "From above to below, in r²SCAN+rVV10, without the finer mesh. Energies count from the landing from above, and the images' include the smearing's entropy.", "steps": [{"minimum_eV": 0.0, "height_A": 4.64, "nearest_neighbours_A": {"S": [3.12, 3.13, 3.13]}}, {"hop": "climbed", "top_eV": 4.09, "images_height_A": [4.64, 4.74, 4.58, 3.54, 1.69, 0.88, 0.2, -0.0, -0.21], "images_eV": [0.0, 0.05, 0.41, 2.12, 3.86, 3.81, 3.88, 4.09, 3.88], "images_cell_moment_muB": [1.0, 1.0, 1.0, 1.0, 1.0, 1.0, 1.0, 1.0, 1.0]}, {"minimum_eV": 3.88, "height_A": -0.21, "nearest_neighbours_A": {"Ga": [2.72, 2.75, 2.76, 2.77, 2.8, 2.87], "S": [2.9, 2.93, 3.03, 3.05, 3.25, 3.26]}}, {"hop": "climbed", "top_eV": 3.92, "images_height_A": [-0.21, -0.53, -0.95, -2.0, -3.32, -4.44, -4.73, -4.74, -4.64], "images_eV": [3.88, 3.92, 3.79, 3.82, 2.5, 0.63, 0.11, 0.06, 0.0], "images_cell_moment_muB": [1.0, 1.0, 1.0, 1.0, 1.0, 1.0, 1.0, 1.0, 1.0]}, {"minimum_eV": 0.0, "height_A": -4.64, "nearest_neighbours_A": {"S": [3.12, 3.13, 3.13]}}]}, "structures": {"about": "Cartesian positions in Å, from r²SCAN+rVV10, of the guest and of 24 of the sheet's atoms about its way.", "cell": [[14.308, 0.0, 0.0], [-7.154, 12.391, 0.0], [0.0, 0.0, 19.0]], "empty": ["Ga 0.00 2.07 1.22", "Ga 0.00 2.07 -1.22", "S 1.79 1.03 2.29", "S 1.79 1.03 -2.29", "S 0.00 4.13 2.29", "S 0.00 4.13 -2.29", "Ga 1.79 -1.03 1.22", "Ga 1.79 -1.03 -1.22", "S 3.58 -2.07 2.29", "S 3.58 -2.07 -2.29", "Ga 3.58 2.07 1.22", "Ga 3.58 2.07 -1.22", "S -3.58 -2.07 2.29", "S -3.58 -2.07 -2.29", "Ga -3.58 2.07 1.22", "Ga -3.58 2.07 -1.22", "S -1.79 1.03 2.29", "S -1.79 1.03 -2.29", "Ga 0.00 -4.13 1.22", "Ga 0.00 -4.13 -1.22", "Ga -1.79 -1.03 1.22", "Ga -1.79 -1.03 -1.22", "S 0.00 -2.07 2.29", "S 0.00 -2.06 -2.29"], "landing_from_above": ["K 0.00 -0.02 4.60", "Ga 0.00 2.10 1.17", "Ga 0.00 2.07 -1.27", "S 1.78 1.03 2.25", "S 1.79 1.04 -2.31", "S 0.00 4.12 2.30", "S 0.00 4.14 -2.30", "Ga 1.83 -1.04 1.15", "Ga 1.81 -1.03 -1.27", "S 3.57 -2.06 2.30", "S 3.59 -2.08 -2.30", "Ga 3.61 2.08 1.21", "Ga 3.58 2.05 -1.22", "S -3.57 -2.06 2.31", "S -3.59 -2.08 -2.31", "Ga -3.62 2.08 1.21", "Ga -3.58 2.05 -1.22", "S -1.78 1.03 2.25", "S -1.79 1.04 -2.31", "Ga 0.00 -4.20 1.20", "Ga 0.00 -4.15 -1.22", "Ga -1.84 -1.04 1.15", "Ga -1.81 -1.03 -1.27", "S 0.00 -2.06 2.24", "S 0.00 -2.07 -2.31"], "top_of_the_path": ["K 0.00 -0.04 0.00", "Ga 0.00 2.35 1.29", "Ga 0.00 2.36 -1.28", "S 1.79 1.03 2.18", "S 1.79 1.03 -2.17", "S 0.00 4.27 2.45", "S 0.00 4.27 -2.45", "Ga 2.11 -1.18 1.26", "Ga 2.12 -1.18 -1.26", "S 3.73 -2.15 2.47", "S 3.73 -2.15 -2.47", "Ga 3.62 2.06 1.21", "Ga 3.62 2.06 -1.21", "S -3.73 -2.15 2.47", "S -3.73 -2.15 -2.47", "Ga -3.62 2.06 1.21", "Ga -3.62 2.06 -1.21", "S -1.79 1.03 2.18", "S -1.79 1.03 -2.17", "Ga 0.00 -4.17 1.21", "Ga 0.00 -4.17 -1.21", "Ga -2.12 -1.19 1.26", "Ga -2.11 -1.19 -1.26", "S 0.00 -2.05 2.14", "S 0.00 -2.05 -2.14"]}, "run_times": ["relaxation with r²SCAN+rVV10 in our DFT code (4 atoms): 8 s on 8 vCPUs (AMD EPYC).", "starting structures, relaxed by the learned potential PET-MAD-S 1.6 (64 atoms): 28 s on 4 vCPUs (AMD EPYC).", "r²SCAN+rVV10 relaxations in our DFT code, with searches for lower electronic states, 9 runs (64 to 65 atoms): 24 to 184 s each on 16 vCPUs (AMD EPYC, AMD EPYC 9755, Intel Xeon).", "a search for resting places and paths, by the learned potential PET-MAD-S 1.6 (65 atoms): 347 s on 8 vCPUs (AMD EPYC).", "r²SCAN+rVV10 climbing elastic band in our DFT code, with a search for lower electronic states at its top, 2 runs (65 atoms): 1,480 to 1,731 s each on 16 vCPUs (Intel Xeon).", "single points in our DFT code, with searches for lower electronic states, by r²SCAN+rVV10, rev-vdW-DF2, RPBE, 5 runs (1 to 65 atoms): 33 to 709 s each on 16 vCPUs (AMD EPYC, AMD EPYC 9755, Intel Xeon).", "HSE06+rVV10 single point in our DFT code, started from r²SCAN+rVV10's, with searches for lower electronic states, 2 runs (65 atoms): 410 to 586 s each on 16 vCPUs (Intel Xeon).", "single points in our DFT code, with searches for lower electronic states, by r²SCAN+rVV10 (64 atoms): 31 s on 16 vCPUs (Intel Xeon).", "HSE06+rVV10 single point in our DFT code, started from r²SCAN+rVV10's, with searches for lower electronic states, 2 runs (1 to 64 atoms): 10 to 24 s each on one H200.", "r²SCAN+rVV10 relaxation of the solid metal in our DFT code (1 atoms): 9 s on 8 vCPUs (AMD EPYC)."]}